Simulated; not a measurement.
{"formula": "FeS2", "space_group": "Pa-3", "property": "relaxed structure and ground state", "method": {"name": "BEEF-vdW", "program": "VASP 6.6.1", "in_general": "The crystal is relaxed with density functional theory in VASP, a plane-wave PAW code, using BEEF-vdW, a nonlocal van der Waals functional that was trained on molecules, solids and surfaces, with spin. DFT starts from a learned potential's guess (PET-MAD or PET-OMat) where that lies near the starting structure, and from the starting structure too where the guess goes far. A few collinear magnetic orders are tried wherever a moment survives, and the relaxation keeps the starting symmetry unless such an order lowers it. All this is at 0 K, for perfectly ordered crystals, without zero-point energy, spin–orbit coupling or a Hubbard U. VASP gives the energies, forces and stresses, and our own optimiser moves the atoms and the cell, with the stress corrected for the finite cutoff."}, "structure": {"cell": {"a": 5.439}, "sites": [["Fe", "4a", 0, 0, 0], ["S", "8c", 0.3841, 0.3841, 0.3841]], "relaxed_in": "BEEF-vdW", "starting_structure": "a measured one from the Crystallography Open Database", "before_relaxation": {"space_group": "Pa-3", "cell": {"a": 5.418}, "sites": [["Fe", "4a", 0, 0, 0], ["S", "8c", 0.3848, 0.3848, 0.3848]]}}, "values": {"volume_Å3_per_atom": 13.41, "density_g_per_cm3": 4.95, "formation_energy_eV_per_atom": -0.422, "band_gap_eV": 0.62, "least_direct_gap_eV": 0.67, "magnetic_order": "none"}, "measured": ["Measured at 295 K: a = 5.418 Å (Zuñiga-Puelles et al., Dalton Transactions, 2019; COD 7700358). The relaxed volume is 1.2% larger. In the measured cell, the relaxed fractional coordinates put every atom within 0.01 Å of its measured place."], "notes_on_the_results": {"notes": ["Relaxed FeS₂: space group Pa-3, 12 atoms in the primitive cell, 13.41 Å³ per atom, 4.95 g/cm³", "Neighbours: Fe has 6 S at 2.27 Å [FeS₆ octahedron, angles 86 to 94°]. S has 1 S at 2.18 Å and 3 Fe at 2.27 Å. The shortest Fe–Fe distance is 3.85 Å.", "Formation energy: −0.422 eV per atom, from ferromagnetic bcc Fe (space group Im-3m) and orthorhombic S₈ (space group Fddd).", "Magnetism: no moments. No lower state came from starting with parallel or opposed spins.", "Band gap (BEEF-vdW): 0.62 eV, indirect, from a point near k = (0.45, 0, 0) to Γ. The least direct gap is 0.67 eV, at Γ. Here k is in the reciprocal axes of the conventional cell."]}, "run_times": {"this_calculation": ["VASP, BEEF-vdW single point, 6 runs (12 atoms): from 28 s (54 k-points, light settings) to 65 min (128 k-points, spin-polarised, light settings) on 16 vCPUs, summing to 98 min.", "VASP, BEEF-vdW single point, 3 runs (24 atoms, spin-polarised, light settings): from 6.0 min (4×4×4 k-mesh) to 21 min (64 k-points) on 32 vCPUs (AMD EPYC), summing to 38 min.", "The learned potential PET-OMat, finite-difference Hessian to precondition DFT's relaxation (12 atoms): 12 s on 4 vCPUs (AMD EPYC).", "VASP, BEEF-vdW relaxation (12 atoms, 54 k-points, 3 steps): 62 s on 16 vCPUs (AMD EPYC).", "VASP, BEEF-vdW single point with band energies (12 atoms, 128 k-points, bands at 85 k-points): 3.4 min on 16 vCPUs (AMD EPYC).", "Together these used 48 vCPU-hours."]}}